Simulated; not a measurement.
{"formula": "K2ScCrO4", "space_group": "P2/m", "property": "relaxed structure and formation energy", "method": {"name": "r²SCAN+U (U = 1 eV on Cr)", "program": "dft", "known_error": "On oxides and halides with a U in our tests, it missed measured formation enthalpies by 0.03 eV per atom and volumes by 1% on average. Its competing phases and elements may have used any of our builds. Put on one zero, their energies agreed within 0.13 meV per atom in nine of ten, but about one magnetic run in fifty ended in another state."}, "notes": ["A learned potential took the relaxation's first steps, and DFT finished it. No distortion of lower symmetry was looked for, except any that an order of spins or orbitals brings, so the crystal may be unstable against one.", "The hull is built from a list of measured and predicted phases of these elements, in the same method. Most of those were relaxed by a learned potential and then loosely by DFT, which in a few left the potential's cell as it was.", "The energies of the metals with a U, and of O₂, F₂ and Cl₂, each have a shift that is fitted to measured formation enthalpies.", "A label such as K1 counts that element's sites, in the structure's order.", "The formation energy is relative to bcc K, hcp Sc (ferromagnetic in r²SCAN, unlike the real metal; the moments lower that metal by about 40 meV per Sc atom), Cr's fitted energy and O₂'s fitted energy.", "Our list of phases has no other structure of this formula, so none was compared.", "Its gap is called direct or indirect in the zone of the magnetic cell, which is twice as large as the crystal's primitive cell and folds its bands.", "In our tests on oxides, the gap in r²SCAN with a U missed measured ones by 0.5 eV on average, and was about as often too wide as too narrow.", "r²SCAN+U can choose the wrong magnetic order, or give one to a crystal that really has none."], "values": {"formation_energy_eV_per_atom": -2.595, "energy_above_hull_meV_per_atom": 23, "band_gap_eV": 3.12, "gap_is_direct": false, "least_direct_gap_eV": 3.18, "density_g_per_cm3": 3.87, "volume_Å3_per_atom": 12.82, "magnetic_order": "antiferromagnetic", "kind_of_order_is_decided_in_this_method": true, "net_moment_μB_per_formula_unit": 0.0, "dimensions_of_bonding": 3, "is_polar": false, "nearest_neighbours_Å": {"Cr–O": 2.06, "Sc–O": 2.12, "K–O": 2.64}, "neighbours": {"K1": "6 O at 2.69 Å", "K2": "6 O at 2.64 Å", "Sc": "6 O (4 at 2.12 and 2 at 2.13 Å) [ScO₆ octahedron, angles 82 to 98°]", "Cr": "6 O (2 at 2.06 and 4 at 2.07 Å) [CrO₆ octahedron, angles 81 to 99°]", "O1": "1 Cr at 2.06 Å, 2 Sc at 2.12 Å and 3 K (2 at 2.64 and 1 at 2.69 Å)", "O2": "2 Cr at 2.07 Å, 1 Sc at 2.13 Å and 3 K (1 at 2.64 and 2 at 2.69 Å)"}, "shortest_distances_of_other_pairs_Å": {"K–K": 3.13, "Sc–Cr": 3.13, "Sc–Sc": 3.14, "Cr–Cr": 3.14, "K–Sc": 3.51, "K–Cr": 3.51}, "lowest_mixture_of_other_formulas": [{"formula": "KCrO2", "space_group": "P6_3/mmc", "share_of_atoms": 0.5, "formation_energy_eV_per_atom": -2.137, "structure_is_from": "the Materials Project"}, {"formula": "KScO2", "space_group": "R-3m", "share_of_atoms": 0.5, "formation_energy_eV_per_atom": -3.099, "structure_is_from": "the Materials Project"}], "energy_above_that_mixture_meV_per_atom": 23}, "structure": {"cell": {"a": 5.404, "b": 3.141, "c": 6.313, "beta": 106.78}, "sites": [["K", "1a", 0, 0, 0], ["K", "1e", 0.5, 0.5, 0], ["Sc", "1f", 0, 0.5, 0.5], ["Cr", "1g", 0.5, 0, 0.5], ["O", "2m", 0.2342, 0, 0.677], ["O", "2n", 0.2851, 0.5, 0.3267]], "relaxed_in": "r²SCAN+U (U = 1 eV on Cr)", "before_relaxation": {"source": "a calculated one from the Alexandria database", "space_group": "P2/m", "cell": {"a": 5.492, "b": 3.189, "c": 6.377, "beta": 106.89}, "sites": [["K", "1a", 0, 0, 0], ["K", "1e", 0.5, 0.5, 0], ["Sc", "1f", 0, 0.5, 0.5], ["Cr", "1g", 0.5, 0, 0.5], ["O", "2m", 0.2322, 0, 0.6771], ["O", "2n", 0.283, 0.5, 0.3262]]}}, "notes_on_the_results": {"notes": ["Through its 6 O, Sc shares edges with 2 Sc and 4 Cr. Through its 6 O, Cr shares edges with 4 Sc and 2 Cr. That count leaves out K.", "Occupations of the d shells' natural orbitals, out of 1 for each spin, with U = 1 eV on Cr: Cr, majority 0.99, 0.98 × 2, 0.32, 0.30 and minority 0.23 × 2, 0.09 × 2, 0.08."]}, "run_times": {"relaxation_and_ground_state": ["The learned potential PET-OMat, first guess at the structure, which DFT may not use (8 atoms): 16 s on 4 vCPUs (Intel Xeon).", "r²SCAN+U single point, 17 runs: from 4 s (8 atoms, 60 k-points, light settings) to 37 s (8 atoms, 360 k-points, spin-polarised) on 4 vCPUs (AMD EPYC), summing to 3.5 min.", "r²SCAN+U single point, 3 runs (spin-polarised): from 7 s (32 atoms, 20 k-points, light settings) to 11 s (8 atoms, 384 k-points) on 16 vCPUs, summing to 28 s.", "r²SCAN+U relaxation (8 atoms, 96 k-points, spin-polarised, 6 steps): 5 s on 16 vCPUs (AMD EPYC).", "r²SCAN+U single point with band energies, 3 runs (16 atoms, 192 k-points, spin-polarised): from 16 s (bands at 10 k-points) to 36 s (bands at 108 k-points) on 16 vCPUs, summing to 80 s.", "Together these used 45 vCPU-minutes."]}}